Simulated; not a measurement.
{"material": "amorphous SiO₂/largely crystalline HfO₂ with an oxide layer of 50% Ta and 50% Zr, at 10.9×10¹⁴ cations/cm²", "family": "thinner and thicker dipole layers between amorphous silica and largely crystalline hafnia", "design": {"dopant": "Ta", "codopant": "Zr", "share": 50, "cations": 12}, "added_cations_1e14_per_cm2": {"Ta": 5.44, "Zr": 5.44}, "method": "Learned potentials made this structure. NEP89 quenched the two films, and PET-MAD relaxed them, and then, with every mass set to 25 u, melted the middle of the stack at 5000 K, held it at 3200 K for 4.5 ps, cooled it to 1400 K in 9 ps and then to 100 K, and relaxed it. r²SCAN at 500 eV (PAW, Γ point, dipole correction) then relaxed it for up to 12 steps, towards 0.12 eV/Å. Atoms tagged 0 stayed where the potentials put them, and those tagged 2 moved as one body. The undoped stacks' and crystalline oxides' values were calculated beforehand in the DFT code, with the same PAW files. A threshold shift is the vacuum step of a blank, which is the same stack with a layer of HfO₂, less this stack's. The blank's layer has as many cations as this one. What HSE06 adds to the blank is taken from a blank with eight. No cell was tested for whether bonds still join the silica to the hafnia.", "check_against_measurements": "At this dose the method failed its check. With La, Al and Y, mean shifts from the blank were 0.37 V off, where predicting no shift gives 0.29, though the three came out in the measured order. From the stack with no layer, which wasn't the check's zero, they were 0.20 V off. The measured values were interpolated or scaled from other doses, and the other elements and quantities are unchecked at this one. Measured with Ta alone, in other stacks: about +0.1 V from a cap of unknown dose (Sato et al., VLSI Symposium 2008). No measured shift was compared for Zr.", "limits": "There is no silicon channel, gate metal or fixed charge, and the layer was put at the interface by hand. The potentials have no explicit long-range electrostatics. PET-MAD's energies favour large dipoles more than r²SCAN's do, so it probably exaggerates differences between layers. The slab's free faces can set its gap. The melt's height is fixed by an assumed volume for each oxide, which the added thickness mostly repeats.", "note": "This is one small glass. Its step scatters from glass to glass by 0.6 to 1.2 V, depending on the layer, so only the mean of many is a prediction. A state's shares are as the DFT code divides it among the atoms, and another division would give other shares.", "zero_of_the_shifts": "The blank only adds HfO₂ to HfO₂, which should shift nothing, yet its vacuum step lies 0.41 ± 0.05 V from that of the stack with no layer, for an unknown cause. So the zero of these shifts is unsure by about that much, and those from the blank were mostly more negative than the measured ones. This layer's mean shift is negative from the blank and positive from the stack with no layer, so the calculation doesn't show which way it moves a threshold.", "threshold_shift_of_all_cells_V": {"mean": -0.177, "standard_error": 0.065, "cells": 128, "mean_from_the_stack_with_no_layer": 0.232}, "r2SCAN": {"vacuum_step_hafnia_less_silica_eV": -1.653, "slab_gap_eV": 4.059, "highest_filled_state_shares": {"O": 0.96, "Si": 0.01, "Hf": 0.02, "Zr": 0.01, "Ta": 0.01}, "lowest_empty_state_shares": {"O": 0.31, "Si": 0.01, "Hf": 0.02, "Zr": 0.41, "Ta": 0.24}, "threshold_shift_V": -0.263, "largest_force_left_eV_per_angstrom": 0.111, "dopants": {"Ta": {"effective_coordination_number": 4.79, "oxygen_bond_angstrom": 1.935, "share_of_its_oxygens_on_Si": 0.21, "share_of_its_oxygens_on_Hf": 0.5}, "Zr": {"effective_coordination_number": 5.52, "oxygen_bond_angstrom": 2.098, "share_of_its_oxygens_on_Si": 0.44, "share_of_its_oxygens_on_Hf": 0.41}}, "Si_O_Si_bridges": 39, "oxygens_on_one_Si": 18, "O_O_bonds": 0}, "structure_from_the_learned_potentials": {"cell_angstrom": [10.5, 10.5, 31.0], "elements": "O Si Si Si O O O Si O O O Si Si O Si O Si Si Si O Si O O Si O O O Si Si O O O O O Si O O Si O O Si O O O O Si O O Si O O O O Si O Si O O O Si Si O O Si O O O O O O O O O O O O O O O Hf O O O Hf O O O Hf O O Hf O Hf O O O O Hf O O O Hf O O Hf O O Hf Hf Hf O O O Hf O Hf O O O O O Hf Hf Hf Hf O O O Hf Hf O O Hf O O O Hf Hf Hf O Hf O O O Zr O O Zr O Zr O O O O Ta O O Ta O O O O O O Ta Zr Zr Ta Ta O O O O Ta O O O O Zr O O O O", "tags": "001111000001101110010001101001100011101001111100110101001111100011011110122121111112121212212111211222211221211221212212121221111222122211212221111111111111111111111111111111111111111", "positions_angstrom": [[3.377, 3.662, 5.992], [4.443, 4.417, 6.976], [7.055, 6.466, 9.175], [0.72, 4.763, 16.334], [8.69, 6.814, 12.241], [1.394, 5.573, 15.06], [4.053, 10.207, 8.441], [3.452, 9.07, 7.438], [10.32, 10.194, 5.806], [0.429, 7.787, 7.089], [9.6, 4.135, 7.303], [3.396, 9.698, 12.428], [4.788, 0.256, 9.786], [0.727, 4.237, 5.348], [4.884, 5.38, 15.375], [4.312, 1.768, 9.821], [1.939, 7.306, 11.388], [1.226, 7.245, 8.437], [0.24, 4.218, 8.422], [10.317, 7.712, 14.307], [5.361, 7.169, 6.92], [0.87, 9.965, 8.26], [9.397, 2.346, 5.315], [7.659, 7.824, 11.528], [0.78, 1.239, 10.098], [4.699, 8.564, 6.534], [8.405, 1.374, 11.512], [9.644, 3.925, 5.717], [10.428, 0.563, 8.936], [2.146, 8.738, 12.167], [9.048, 10.409, 9.489], [4.219, 6.012, 6.853], [7.773, 5.666, 7.948], [6.551, 6.678, 5.928], [0.803, 2.732, 10.73], [1.8, 4.661, 17.585], [10.282, 3.671, 9.861], [0.819, 9.331, 6.76], [6.294, 4.491, 15.739], [2.749, 7.837, 8.276], [1.814, 3.294, 6.195], [7.932, 7.603, 9.941], [0.294, 3.213, 16.165], [8.636, 2.293, 13.895], [4.599, 3.913, 11.186], [0.458, 6.259, 13.902], [6.019, 4.172, 6.583], [0.948, 5.666, 8.533], [7.902, 0.11, 10.613], [6.43, 0.212, 9.907], [9.992, 1.498, 7.682], [10.095, 0.178, 13.334], [1.41, 1.772, 5.784], [3.816, 3.278, 9.953], [2.364, 9.515, 6.31], [7.235, 5.285, 6.438], [6.28, 7.547, 12.434], [2.268, 3.335, 10.495], [1.028, 7.598, 10.058], [9.489, 1.586, 12.735], [8.273, 5.794, 13.419], [4.112, 3.984, 8.501], [5.928, 7.349, 8.448], [10.37, 1.303, 6.101], [6.436, 5.613, 10.364], [0.203, 2.555, 12.221], [1.483, 3.366, 7.793], [7.904, 9.408, 11.718], [4.206, 9.956, 11.068], [7.213, 4.634, 13.077], [4.662, 5.297, 13.792], [8.346, 4.826, 5.322], [9.798, 6.944, 19.996], [3.334, 5.56, 23.868], [10.333, 0.308, 23.865], [8.619, 1.689, 22.012], [6.833, 8.087, 23.677], [3.426, 4.052, 19.409], [3.414, 1.705, 16.01], [3.445, 8.099, 21.531], [5.096, 6.78, 22.034], [8.742, 3.232, 18.196], [9.992, 5.676, 16.792], [10.334, 4.085, 25.253], [2.371, 9.42, 20.604], [8.582, 2.792, 25.625], [9.907, 8.416, 16.834], [1.583, 1.422, 24.147], [5.036, 9.431, 21.946], [5.083, 8.044, 25.633], [3.334, 4.084, 25.25], [1.768, 4.169, 21.453], [5.085, 1.421, 24.147], [5.05, 4.146, 21.613], [1.453, 7.186, 22.002], [6.838, 1.557, 20.101], [3.332, 2.833, 23.664], [5.342, 0.137, 20.298], [5.16, 1.646, 22.028], [1.587, 5.232, 25.684], [3.333, 0.306, 23.862], [8.584, 6.678, 24.165], [1.583, 2.792, 25.618], [6.635, 4.141, 19.624], [8.524, 6.961, 16.537], [8.584, 10.488, 25.681], [10.334, 5.562, 23.872], [6.67, 8.042, 21.611], [10.333, 9.341, 25.26], [10.441, 3.183, 21.468], [4.452, 9.22, 13.61], [5.084, 2.79, 25.619], [10.326, 2.837, 23.666], [8.566, 5.247, 19.63], [5.084, 5.231, 25.683], [8.652, 0.523, 20.317], [10.325, 8.088, 23.678], [8.581, 8.045, 25.639], [6.901, 8.273, 16.984], [6.832, 2.835, 23.665], [4.907, 8.464, 19.781], [8.583, 1.425, 24.15], [6.801, 2.995, 21.508], [5.086, 6.673, 24.161], [6.835, 4.084, 25.253], [10.153, 9.71, 20.984], [7.312, 9.593, 20.604], [7.097, 2.011, 16.223], [3.431, 2.927, 21.47], [3.334, 9.34, 25.256], [6.836, 5.56, 23.869], [1.585, 10.487, 25.678], [1.771, 5.386, 19.518], [5.082, 10.487, 25.679], [1.581, 8.045, 25.631], [8.585, 5.233, 25.685], [5.148, 5.629, 20.151], [6.87, 3.627, 17.597], [6.834, 9.339, 25.259], [5.056, 2.752, 17.9], [1.584, 6.674, 24.161], [6.834, 0.307, 23.865], [3.331, 8.085, 23.676], [8.575, 7.33, 22.167], [5.028, 5.69, 11.83], [1.587, 1.656, 21.906], [1.355, 9.498, 15.567], [7.39, 0.002, 16.771], [3.607, 1.335, 20.086], [6.899, 3.012, 14.329], [5.042, 7.007, 15.666], [9.697, 5.2, 13.884], [10.336, 1.772, 19.929], [8.0, 9.356, 14.969], [10.068, 9.599, 14.905], [1.44, 7.163, 18.441], [8.603, 0.474, 18.321], [5.068, 8.236, 17.861], [3.339, 8.762, 17.308], [8.556, 4.179, 21.432], [5.805, 10.185, 18.245], [5.005, 6.399, 18.248], [3.263, 6.437, 20.378], [1.803, 2.048, 18.217], [4.199, 0.676, 14.698], [1.682, 0.644, 20.026], [6.154, 8.316, 14.517], [3.302, 3.14, 17.511], [10.261, 7.927, 21.501], [5.532, 10.076, 15.596], [2.933, 0.55, 13.249], [1.175, 6.347, 12.468], [7.67, 5.642, 17.794], [1.346, 8.69, 17.394], [3.412, 6.662, 11.165], [0.858, 10.168, 18.372], [9.605, 0.567, 16.082], [3.818, 4.491, 16.204], [10.212, 1.899, 17.597], [10.472, 4.476, 19.806], [7.663, 6.688, 14.694], [6.994, 6.542, 20.296], [5.368, 1.821, 13.853]]}, "structure_after_r2SCAN": {"cell_angstrom": [10.5, 10.5, 31.0], "elements": "O Si Si Si O O O Si O O O Si Si O Si O Si Si Si O Si O O Si O O O Si Si O O O O O Si O O Si O O Si O O O O Si O O Si O O O O Si O Si O O O Si Si O O Si O O O O O O O O O O O O O O O Hf O O O Hf O O O Hf O O Hf O Hf O O O O Hf O O O Hf O O Hf O O Hf Hf Hf O O O Hf O Hf O O O O O Hf Hf Hf Hf O O O Hf Hf O O Hf O O O Hf Hf Hf O Hf O O O Zr O O Zr O Zr O O O O Ta O O Ta O O O O O O Ta Zr Zr Ta Ta O O O O Ta O O O O Zr O O O O", "tags": "001111000001101110010001101001100011101001111100110101001111100011011110122121111112121212212111211222211221211221212212121221111222122211212221111111111111111111111111111111111111111", "positions_angstrom": [[3.377, 3.662, 5.992], [4.443, 4.417, 6.976], [7.085, 6.501, 9.16], [0.832, 5.022, 16.277], [8.728, 6.967, 12.184], [1.503, 5.785, 14.982], [4.053, 10.207, 8.441], [3.452, 9.07, 7.438], [10.32, 10.194, 5.806], [0.429, 7.787, 7.089], [9.6, 4.135, 7.303], [3.433, 9.827, 12.391], [4.803, 0.302, 9.751], [0.727, 4.237, 5.348], [4.983, 5.565, 15.28], [4.269, 1.79, 9.833], [1.965, 7.432, 11.348], [1.226, 7.245, 8.437], [0.24, 4.218, 8.422], [10.318, 7.853, 14.352], [5.361, 7.169, 6.92], [0.87, 9.965, 8.26], [9.397, 2.346, 5.315], [7.657, 7.927, 11.463], [0.769, 1.266, 10.096], [4.699, 8.564, 6.534], [8.399, 1.483, 11.416], [9.644, 3.925, 5.717], [10.428, 0.563, 8.936], [2.18, 8.879, 12.094], [9.054, 10.406, 9.48], [4.219, 6.012, 6.853], [7.773, 5.666, 7.948], [6.551, 6.678, 5.928], [0.807, 2.767, 10.713], [1.903, 4.931, 17.525], [10.267, 3.684, 9.852], [0.819, 9.331, 6.76], [6.389, 4.718, 15.686], [2.749, 7.837, 8.276], [1.814, 3.294, 6.195], [7.939, 7.686, 9.884], [0.434, 3.472, 16.063], [8.597, 2.381, 13.818], [4.61, 3.98, 11.162], [0.494, 6.435, 13.88], [6.019, 4.172, 6.583], [0.948, 5.666, 8.533], [7.888, 0.203, 10.551], [6.444, 0.317, 9.804], [9.992, 1.498, 7.682], [10.088, 0.285, 13.201], [1.41, 1.772, 5.784], [3.811, 3.311, 9.956], [2.364, 9.515, 6.31], [7.235, 5.285, 6.438], [6.285, 7.638, 12.373], [2.266, 3.38, 10.49], [1.016, 7.652, 10.036], [9.459, 1.7, 12.652], [8.323, 5.949, 13.37], [4.112, 3.984, 8.501], [5.928, 7.349, 8.448], [10.37, 1.303, 6.101], [6.51, 5.66, 10.377], [0.2, 2.652, 12.201], [1.483, 3.366, 7.793], [7.831, 9.521, 11.675], [4.307, 10.003, 11.061], [7.281, 4.782, 13.023], [4.742, 5.323, 13.719], [8.346, 4.826, 5.322], [9.866, 7.447, 19.854], [3.429, 6.027, 23.743], [10.428, 0.776, 23.74], [8.715, 2.142, 21.886], [6.928, 8.554, 23.553], [3.555, 4.397, 19.336], [3.523, 1.923, 15.978], [3.524, 8.501, 21.399], [5.192, 7.215, 21.916], [8.87, 3.476, 18.017], [10.118, 5.968, 16.711], [10.429, 4.553, 25.129], [2.395, 9.75, 20.444], [8.677, 3.259, 25.5], [9.999, 8.749, 16.791], [1.678, 1.89, 24.023], [5.099, 9.863, 21.811], [5.178, 8.512, 25.509], [3.429, 4.552, 25.126], [1.861, 4.567, 21.32], [5.18, 1.889, 24.023], [5.148, 4.565, 21.511], [1.534, 7.589, 21.884], [6.947, 2.002, 19.95], [3.427, 3.301, 23.54], [5.455, 0.566, 20.181], [5.278, 2.074, 21.897], [1.682, 5.7, 25.56], [3.428, 0.774, 23.737], [8.678, 7.145, 24.04], [1.678, 3.259, 25.494], [6.756, 4.564, 19.529], [8.666, 7.267, 16.392], [8.679, 10.956, 25.557], [10.429, 6.029, 23.748], [6.76, 8.481, 21.493], [10.428, 9.809, 25.136], [10.52, 3.611, 21.336], [4.468, 9.362, 13.588], [5.178, 3.258, 25.495], [10.421, 3.304, 23.542], [8.651, 5.747, 19.551], [5.179, 5.698, 25.559], [8.743, 0.957, 20.189], [10.42, 8.556, 23.554], [8.676, 8.513, 25.515], [6.992, 8.52, 16.917], [6.927, 3.302, 23.54], [5.003, 8.86, 19.684], [8.678, 1.892, 24.026], [6.905, 3.429, 21.384], [5.181, 7.141, 24.037], [6.93, 4.551, 25.128], [10.256, 10.179, 20.894], [7.394, 10.055, 20.538], [7.158, 2.252, 16.159], [3.532, 3.332, 21.331], [3.429, 9.808, 25.132], [6.93, 6.028, 23.745], [1.68, 10.954, 25.554], [1.89, 5.737, 19.411], [5.177, 10.954, 25.555], [1.676, 8.513, 25.507], [8.68, 5.7, 25.561], [5.244, 6.035, 20.049], [7.011, 3.926, 17.547], [6.929, 9.807, 25.135], [5.178, 3.044, 17.858], [1.679, 7.142, 24.037], [6.929, 0.774, 23.74], [3.426, 8.552, 23.552], [8.68, 7.771, 22.037], [5.046, 5.771, 11.77], [1.68, 2.078, 21.789], [1.455, 9.705, 15.438], [7.489, 0.265, 16.678], [3.69, 1.683, 19.999], [6.899, 3.188, 14.273], [5.112, 7.194, 15.483], [9.744, 5.366, 13.859], [10.426, 2.185, 19.805], [8.101, 9.525, 14.914], [10.134, 9.814, 14.827], [1.557, 7.49, 18.325], [8.714, 0.765, 18.208], [5.172, 8.607, 17.777], [3.444, 9.125, 17.203], [8.646, 4.628, 21.325], [5.949, 10.539, 18.143], [5.088, 6.775, 18.142], [3.365, 6.821, 20.267], [1.908, 2.362, 18.164], [4.229, 0.84, 14.649], [1.75, 1.018, 19.93], [6.219, 8.504, 14.42], [3.43, 3.399, 17.445], [10.365, 8.384, 21.376], [5.62, 10.259, 15.512], [2.985, 0.703, 13.174], [1.183, 6.521, 12.441], [7.806, 5.958, 17.68], [1.442, 9.028, 17.305], [3.43, 6.765, 11.132], [0.947, 10.543, 18.238], [9.719, 0.818, 15.94], [3.906, 4.742, 16.152], [10.329, 2.162, 17.467], [10.539, 4.937, 19.706], [7.708, 6.876, 14.612], [7.08, 6.99, 20.173], [5.396, 1.969, 13.784]]}, "run_times": ["melt and quench of 2 cells with the learned potential PET-MAD, 64 runs (183 atoms): 2,191 to 5,471 s each on 4 vCPUs (AMD EPYC, Intel Xeon).", "r²SCAN relaxation, 128 runs (183 atoms): 156 to 1,100 s each on 16 vCPUs (AMD EPYC, Intel Xeon).", "HSE06 single point, 4 runs (183 atoms): 549 to 808 s each on 16 vCPUs (AMD EPYC)."]}